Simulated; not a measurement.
{"formula": "MgMo2O7", "space_group": "P2_1/c", "property": "dielectric response", "method": {"name": "r²SCAN perturbation theory, at 0 K", "program": "dft", "known_error": "In our tests against measurements, in r²SCAN, electronic permittivities under 5, in transition metals' compounds, were typically 10% off (4 crystals), and static ones under 20 were 4% off (85, mostly measured at room temperature)."}, "notes": ["The indices and the reflectance, at normal incidence, hold well below the gap and above the vibrations, and the polarisability is by Clausius and Mossotti's relation. A single permittivity is a mean over directions, and the single index and the reflectance follow from the mean electronic permittivity. The principal indices are listed lowest first, and the birefringence is their spread.", "Tensors have x along a and y in the plane of a and b, and a Born tensor is that of the atom at its site's listed position, with a row for each direction of the field. An element's sites are numbered in the structure's order.", "The listed frequencies are harmonic, at Γ and transverse, with each degenerate set given once. Stability away from Γ wasn't calculated.", "The remaining notes are on the crystal's structure and ground state.", "In a wide-gap oxide of Ti, V, Nb, Ta, Mo or W, the gap in r²SCAN is typically 0 to 15% below the measured edge of absorption, by our tests."], "structure": {"cell": {"a": 8.139, "b": 5.707, "c": 15.036, "beta": 114.98}, "sites": [["Mg", "4e", 0.0145, 0.1273, 0.4101], ["Mo", "4e", 0.2468, 0.6262, 0.3633], ["Mo", "4e", 0.2915, 0.134, 0.1276], ["O", "4e", 0.1103, 0.6134, 0.2388], ["O", "4e", 0.1391, 0.1342, 0.565], ["O", "4e", 0.1769, 0.6303, 0.5966], ["O", "4e", 0.1945, 0.1085, 0.9217], ["O", "4e", 0.1975, 0.619, 0.9089], ["O", "4e", 0.3533, 0.1753, 0.2495], ["O", "4e", 0.4928, 0.6274, 0.3908]], "relaxed_in": "r²SCAN", "starting_structure": "a measured one from the Crystallography Open Database"}, "values": {"static_permittivity": 5.86, "electronic_permittivity": 3.01, "ionic_permittivity": 2.85, "refractive_index": 1.74, "principal_refractive_indices": [1.696, 1.698, 1.809], "birefringence": 0.114, "reflectance_below_the_gap": 0.072, "electronic_polarisability_Å3_per_formula_unit": 15.2, "static_permittivity_tensor": [[6.46, 0, 0.26], [0, 5.57, 0], [0.26, 0, 5.53]], "electronic_permittivity_tensor": [[3.27, 0, 0.03], [0, 2.88, 0], [0.03, 0, 2.89]], "born_charges_e": [{"site": "Mg", "mean": 2.92, "tensor": [[2.91, 0.04, 0.46], [-0.17, 3.15, 0.28], [-0.07, 0.06, 2.7]]}, {"site": "Mo1", "mean": 3.97, "tensor": [[4.7, 0, 0.11], [0.01, 3.55, -0.07], [-0.07, -0.2, 3.65]]}, {"site": "Mo2", "mean": 4.04, "tensor": [[4.71, -0.09, -0.11], [-0.22, 3.47, 0.3], [0.42, -0.16, 3.95]]}, {"site": "O1", "mean": -1.39, "tensor": [[-0.86, -0.02, -0.5], [-0.03, -0.7, -0.06], [-0.24, -0.09, -2.6]]}, {"site": "O2", "mean": -1.86, "tensor": [[-1.6, -0.94, -0.56], [-0.84, -2.19, -0.76], [-0.41, -0.75, -1.77]]}, {"site": "O3", "mean": -1.46, "tensor": [[-1.35, 0.94, -0.23], [0.81, -2.14, 0.41], [-0.11, 0.27, -0.87]]}, {"site": "O4", "mean": -1.6, "tensor": [[-1.38, 0.92, 0.39], [0.79, -1.91, -0.75], [0.54, -0.76, -1.5]]}, {"site": "O5", "mean": -1.43, "tensor": [[-1.27, -0.9, 0.24], [-0.82, -2.19, 0.56], [0.2, 0.37, -0.83]]}, {"site": "O6", "mean": -1.06, "tensor": [[-0.59, 0.08, 0.3], [0.06, -0.59, -0.33], [0.15, -0.3, -2.0]]}, {"site": "O7", "mean": -2.14, "tensor": [[-5.26, -0.06, -0.11], [-0.05, -0.44, 0.07], [-0.4, -0.02, -0.73]]}], "infrared_active_frequencies_cm-1": [32, 36, 50, 75, 76, 88, 96, 103, 114, 129, 146, 151, 160, 166, 167, 195, 209, 238, 239, 268, 269, 276, 279, 290, 293, 303, 308, 310, 319, 324, 331, 337, 343, 344, 348, 366, 367, 381, 393, 411, 413, 433, 468, 794, 800, 846, 847, 884, 889, 933, 935, 951, 964, 1001, 1002, 1007, 1011], "permittivity_that_each_adds": [0.01, 0.0, 0.0, 0.03, 0.0, 0.06, 0.06, 0.0, 0.01, 0.0, 0.04, 0.01, 0.01, 0.02, 0.05, 0.07, 0.06, 0.02, 0.0, 0.0, 0.1, 0.14, 0.02, 0.12, 0.04, 0.01, 0.1, 0.04, 0.05, 0.0, 0.04, 0.01, 0.12, 0.02, 0.07, 0.03, 0.14, 0.41, 0.0, 0.02, 0.02, 0.11, 0.0, 0.25, 0.04, 0.18, 0.03, 0.01, 0.08, 0.03, 0.01, 0.02, 0.09, 0.0, 0.01, 0.01, 0.0], "other_optical_frequencies_cm-1": [44, 49, 52, 57, 65, 68, 88, 91, 98, 105, 110, 118, 124, 133, 147, 153, 161, 172, 192, 200, 237, 240, 271, 278, 281, 282, 290, 291, 305, 311, 315, 327, 327, 336, 340, 349, 359, 360, 363, 364, 373, 380, 403, 406, 439, 446, 796, 799, 849, 851, 891, 894, 927, 932, 953, 994, 997, 1004, 1016, 1031], "highest_polar_longitudinal_frequency_cm-1": 1032}, "ground_state": {"method": "r²SCAN", "program": "dft", "energy_above_hull_meV_per_atom": 6, "magnetic_order": "none"}, "notes_on_the_results": {"notes": ["Of the 2.85 that the ions add to the mean permittivity, 0.41 comes from the vibration at 381 cm⁻¹ (kinetic energy 55% O and 40% Mg) and 0.25 from that at 794 cm⁻¹ (82% O and 18% Mo). The lowest vibration that adds 0.1 or more is at 276 cm⁻¹ (67% O and 23% Mg), and adds 0.14. The polar vibrations' mean frequency, weighted by what each adds and taken over inverse squares, is 265 cm⁻¹. That leaves out those under 88 cm⁻¹, which together add only 0.04.", "The lowest optical vibration's kinetic energy is 57% Mo and 37% O, and the highest one's 85% O and 14% Mo.", "The structure's symmetry forbids piezoelectricity."]}, "run_times": {"this_property": ["r²SCAN DFPT Γ-point phonons, permittivity and Born charges with their ground state (40 atoms, 18 k-points): 34 min on 16 vCPUs (AMD EPYC)."]}}